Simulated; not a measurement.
{"formula": "MnO", "space_group": "Fm-3m", "property": "the electronic and static permittivities, Born charges and optical vibrations at Γ", "method": {"name": "the dielectric response, starting from the crystal as relaxed in HSEsol", "program": "our DFT code", "run_in": "HSEsol", "as_run": ["Our DFT code calculated the response to a field and the vibrations at Γ by perturbation theory in HSEsol, for the relaxed crystal, in its magnetic order and averaged over that order's domains."], "by_quantity": ["birefringence: HSEsol, of the electrons alone, at long wavelengths; in size", "refractive index: HSEsol, of the electrons alone, at long wavelengths"], "in_general": "Perturbation theory gives the electronic permittivity and, except in most magnets, the Born charges. Where it can't take the ground state's functional, another stands in. Harmonic vibrations give the ions' part. Against measurements, r²SCAN's electronic permittivity was typically 5% off (HSE06's 2%), at worst 31% high or 66% low, and the top frequency 3%. Across 120 crystals, r²SCAN's static permittivity was typically 4% off below 20, and 21% above. Our DFT code gives the electrons' response and force constants. A repeat uses VASP. Our own scripts take slopes where runs give only forces or Berry phases, impose symmetry and sum rules, find the modes, and apply Gonze and Lee's formulas."}, "structure": {"cell": {"a": 4.385}, "sites": [["Mn", "4a", 0, 0, 0], ["O", "4b", 0.5, 0.5, 0.5]], "relaxed_in": "HSEsol", "starting_structure": "a measured one from the Crystallography Open Database"}, "values": {"electronic_permittivity": 4.72, "static_permittivity": 21.2, "refractive_index": 2.172, "birefringence": 0, "lowest_optical_vibration_at_Γ_in_cm⁻¹": 259, "highest_vibration_at_Γ_without_the_longitudinal_shift_in_cm⁻¹": 259, "highest_vibration_at_Γ_with_the_longitudinal_shift_in_cm⁻¹": 549}, "notes_on_the_results": {"notes": ["Our DFT code calculated the response to a field and the vibrations at Γ by perturbation theory in HSEsol, for the relaxed crystal, in its magnetic order and averaged over that order's domains.", "Electronic permittivity ε∞, with the ions held: 4.72. Well below the gap and above the vibrations, the mean gives a refractive index of 2.172.", "Born charges in e, as means over directions: Mn +2.42, O −2.42.", "Static permittivity, with the ions free and the cell held: 21.2. The ions' part comes from the vibration at 259 cm⁻¹, whose kinetic energy is 77% O and 23% Mn.", "Optical vibrations at Γ, without the longitudinal shift, in cm⁻¹: 259* (×3). Those marked * are infrared-active. With the field that a long polar wave brings, the highest frequency in any direction is 549 cm⁻¹."]}, "run_times": {"this_calculation": ["Our DFT code, HSEsol DFPT Γ-point phonons with their ground state (4 atoms, 432 k-points, spin-polarised): 4.3 min on 16 vCPUs (AMD EPYC).", "Our DFT code, HSEsol single point (4 atoms, 108 k-points, spin-polarised): 8 s on 16 vCPUs (Intel Xeon).", "Our DFT code, HSEsol DFPT permittivity and Born charges with their ground state (4 atoms, 108 k-points, 144-point k-mesh for the field's response in a reduced basis, 48-point k-mesh for the exact exchange in that response, spin-polarised): 5.7 min on 16 vCPUs (Intel Xeon).", "Together these used 2.7 vCPU-hours."]}}